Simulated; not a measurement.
{"formula": "Na2UTeO7", "space_group": "Ama2", "property": "surface energy and band edges", "of": {"face": "(0 1 0)", "terminations": ["O, with Na2Te2 at 0.55 Å beneath it as cut", "4 O, with O at 0.23 Å, O at 0.49 Å, NaU at 1.13 Å, NaU at 1.47 Å, O at 2.11 Å, O at 2.37 Å, 4 O at 2.60 Å and O at 3.35 Å beneath it as cut"]}, "method": {"name": "r²SCAN on a slab", "program": "dft"}, "notes": ["The cut breaks 15.9 Na–O (2.44 to 2.85 Å), 7.0 Te–O (1.90 Å) and 1.8 U–O (2.55 Å) bonds per nm², for the two new faces together.", "The slab's two sides differ, so its energy and stress are their means, and any pair of numbers is in the order of the terminations.", "The slab is bare and stoichiometric. A learned potential (PET-OMat) chose its cut.", "The values leave out spin–orbit coupling.", "The remaining notes are on the crystal's structure and ground state.", "Where empty 5f levels set the gap, that in r²SCAN can be far narrower than a hybrid functional's, and we haven't tested it against measurement.", "With spin–orbit coupling a gap in r²SCAN is usually too narrow, so it needn't be nearer the real one than the gap without."], "caution": "Some of these results are doubtful; see the notes after them.", "values": {"mean_surface_energy_J_per_m2": null, "ionisation_energy_eV": null, "electron_affinity_eV": null}, "structure": {"cell": {"a": 7.534, "b": 10.406, "c": 7.531}, "sites": [["Na", "4a", 0, 0, 0], ["Na", "4b", 0.25, 0.2305, 0.2621], ["U", "4b", 0.25, 0.2373, 0.75], ["Te", "4a", 0, 0, 0.5188], ["O", "4b", 0.25, 0.0532, 0.5262], ["O", "4b", 0.25, 0.1474, 0.964], ["O", "4b", 0.25, 0.3279, 0.5401], ["O", "8c", 0.0175, 0.371, 0.1955], ["O", "8c", 0.0457, 0.3786, 0.8363]], "relaxed_in": "r²SCAN", "starting_structure": "a calculated one from the Materials Project", "slab": {"atoms": 66, "thickness_A": 15.6, "surface_cell": {"a": 7.53, "b": 7.53, "gamma": 90.0}}}, "ground_state": {"method": "r²SCAN", "program": "dft", "energy_above_hull_meV_per_atom": 0, "magnetic_order": "none"}, "notes_on_the_results": {"notes": ["As cut, the slab has an electric field inside, from a polar cut or from charge that passes between its sides, and it wasn't relaxed. Another termination of this face needn't have one. Such a field tilts a slab's levels, and makes its energy depend on its thickness. So its figures are unreliable, and none is given as a value."], "on_the_method": {"known_error": "None applies, since it gives no value."}}, "run_times": {"this_property": ["The learned potential PET-OMat, first guess at the structure, which DFT may not use (22 atoms): 9 s on 4 vCPUs (AMD EPYC).", "The learned potential PET-OMat, screening and relaxations of candidate slabs, 6 runs: from 2.2 min (at most 128 atoms, 1 face) to 17 min (at most 128 atoms, 13 faces) on 16 vCPUs, summing to 48 min.", "r²SCAN relaxation in a fixed cell, 7 runs (cell with vacuum): from 40 s (44 atoms, 9 k-points, 7 steps) to 8.6 min (132 atoms, 15 k-points, 9 steps) on 16 vCPUs, summing to 19 min.", "r²SCAN single point, 26 runs: from 14 s (44 atoms, 24 k-points) to 12 min (132 atoms, 48 k-points, cell with vacuum) on 16 vCPUs, summing to 85 min.", "r²SCAN single point, 6 runs: from 20 s (22 atoms, 45 k-points) to 1.9 min (44 atoms, 24 k-points) on 4 vCPUs, summing to 5.7 min.", "r²SCAN single point with band energies, 3 runs (cell with vacuum): from 65 s (66 atoms, 9 k-points, bands at 20 k-points) to 10 min (132 atoms, 40 k-points, bands at 17 k-points) on 16 vCPUs (AMD EPYC), summing to 14 min.", "r²SCAN single point with band energies, 2 runs (22 atoms, bands at 1 k-point): 29 s (36 k-points) and 30 s (45 k-points) on 4 vCPUs (Intel Xeon).", "HSE06 single point with band energies (22 atoms, 45 k-points, bands at 4 k-points): 2.6 min on 16 vCPUs (AMD EPYC).", "HSE06 single point, 2 runs (88 atoms, cell with vacuum): 47 min (2 k-points) and 70 min (6 k-points) on 32 vCPUs (AMD EPYC).", "HSE06 single point (44 atoms, 4 k-points, cell with vacuum): 7.4 min on 16 vCPUs (Intel Xeon).", "Together these used 109 vCPU-hours.", "These runs were for 8 cuts of its faces together."]}}